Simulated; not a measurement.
{"formula": "Ta3Al3B", "space_group": "Fd-3m", "property": "electric field gradients and quadrupole couplings", "method": {"name": "r²SCAN", "program": "dft", "known_error": "In our tests on 74 crystals, 83 quadrupole couplings of various elements lay typically 10% from the measured ones, and within 25% four times in five, though small ones can be far off."}, "notes": ["The gradients are for atoms at rest. Vzz is the tensor's principal value of largest size. A coupling is the size of eQVzz/h, for the isotope's tabulated quadrupole moment Q (Stone, IAEA, INDC(NDS)-0833, 2021). A site's number counts its element's sites in the structure's order.", "Spin–orbit coupling is left out, which can move the gradients at and beside Ta. In our tests it moved some heavy elements' by next to nothing, and Bi's in Bi₂Se₃ by over half."], "caution": "Some of these results are doubtful; see the notes after them.", "values": {"sites": {"Ta": {"Vzz_1e21_V_per_m2": -41.5, "asymmetry": 0.0, "isotope": "181Ta", "quadrupole_coupling_size_MHz": 3180, "highest_NQR_line_MHz": 681}, "Al1": {"Vzz_1e21_V_per_m2": 0.56, "asymmetry": 0.0, "Vzz_axis": "along ⟨111⟩", "isotope": "27Al", "quadrupole_coupling_size_MHz": 1.99, "highest_NQR_line_MHz": 0.597}, "Al2": {"Vzz_1e21_V_per_m2": 0.58, "asymmetry": 0.0, "Vzz_axis": "along ⟨111⟩", "isotope": "27Al", "quadrupole_coupling_size_MHz": 2.07, "highest_NQR_line_MHz": 0.621}, "B": {"Vzz_1e21_V_per_m2": -0.41, "asymmetry": 0.0, "isotope": "11B", "quadrupole_coupling_size_MHz": 0.398, "highest_NQR_line_MHz": 0.199}}}, "structure": {"origin_choice": 2, "cell": {"a": 11.878}, "sites": [["Ta", "48f", 0.4359, 0.125, 0.125], ["Al", "16c", 0, 0, 0], ["Al", "32e", 0.2127, 0.2127, 0.2127], ["B", "16d", 0.5, 0.5, 0.5]], "relaxed_in": "r²SCAN", "starting_structure": "a calculated one from the Alexandria database"}, "ground_state": {"method": "r²SCAN", "program": "dft", "energy_above_hull_meV_per_atom": 90, "magnetic_order": "none"}, "notes_on_the_results": {"notes": ["By Löwdin's projections, Al1's p orbital along the axis of Vzz holds 0.71 electrons, and the two across it 0.81 each on average; Al2's p orbital along the axis of Vzz holds 0.77 electrons, and the two across it 0.81 each on average. These counts move charge from anions to cations, so they compare only between sites with like neighbours, and to about 0.03 electron. In our tests an imbalance of under 0.2 electron followed the gradient poorly.", "At Ta and B, a coarser mesh of k-points may change the gradient by up to a quarter, or by 0.04 × 10²¹ V/m² where it is small."]}, "run_times": {"this_property": ["r²SCAN single point with electric field gradients (28 atoms, 6×6×6 k-mesh): 6 s on 16 vCPUs (Intel Xeon).", "r²SCAN single point with electric field gradients (28 atoms, 5×5×5 k-mesh): 20 s on 4 vCPUs (Intel Xeon).", "r²SCAN single point (28 atoms, 6×6×6 k-mesh): 14 s on 16 vCPUs (Intel Xeon).", "Together these used 6.7 vCPU-minutes."]}}